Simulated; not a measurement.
{"formula": "Li9Al4", "space_group": "C2/m", "property": "plasma frequency and Fermi velocity", "method": {"name": "r²SCAN", "program": "The DFT code and BoltzTraP2 26.3.1", "known_error": "In our tests on 28 metals, its plasma frequencies missed the measured ones by 13% in the median and were mostly too high, most of all in the magnets Fe and FeSn, at 1.7 and 2.6 times the measured."}, "notes": ["BoltzTraP2 interpolated the bands from 1990 irreducible k-points. The sums over the Fermi surface are at 300 K, without spin–orbit coupling. The plasma frequency is Drude's, unscreened. All electrons are taken to have one mean free path λ, which isn't calculated. Correlations that make electrons heavier are left out."], "structure": {"cell": {"a": 18.767, "b": 4.47, "c": 5.378, "beta": 105.38}, "sites": [["Li", "2a", 0, 0, 0], ["Li", "4i", 0.0858, 0, 0.6411], ["Li", "4i", 0.2329, 0, 0.8414], ["Li", "4i", 0.3082, 0, 0.4754], ["Li", "4i", 0.4564, 0, 0.6737], ["Al", "4i", 0.1507, 0, 0.2141], ["Al", "4i", 0.3855, 0, 0.0642]], "relaxed_in": "r²SCAN", "starting_structure": "a measured one from the Crystallography Open Database"}, "values": {"plasma_frequency_eV": 4.06, "rms_fermi_velocity_1e5_m_per_s": 6.9, "resistivity_times_mean_free_path_1e-16_ohm_m2": 22.0, "lowest_plasma_frequency_eV": 3.41, "highest_plasma_frequency_eV": 4.73, "resistivity_times_mean_free_path_along_best_axis_1e-16_ohm_m2": 16.3, "resistivity_times_mean_free_path_along_worst_axis_1e-16_ohm_m2": 29.7}, "ground_state": {"method": "r²SCAN", "program": "dft", "energy_above_hull_meV_per_atom": 0, "magnetic_order": "none"}, "notes_on_the_results": {"notes": ["The plasma frequency is 4.73 eV along b, 3.92 at 6° from the normal to the ab plane and 3.41 at 6° from a, with a root mean square of 4.06. On their own k-mesh, these sums have 0.22 states per eV and atom at the Fermi level.", "The resistivity times λ is 16.3 × 10⁻¹⁶ Ω m² along b, 24.1 at 5° from c and 29.7 at 5° from the normal to the bc plane, with a harmonic mean of 22.0."]}, "run_times": {"this_property": ["r²SCAN single point with band energies, 7 runs (13 atoms, 243 k-points): from 6 s (bands at 95 k-points) to 24 s (bands at 1,990 k-points) on 16 vCPUs (AMD EPYC), summing to 81 s.", "BoltzTraP2, band interpolation and Boltzmann transport, 4 runs (13 atoms, 6 bands): from 7 s (95 irreducible k-points) to 21 s (1,990 irreducible k-points) on 4 vCPUs (AMD EPYC), summing to 48 s.", "Together these used 25 vCPU-minutes."]}}